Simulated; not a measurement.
{"formula": "NiBi", "space_group": "Cmcm", "property": "surface energy and work function", "of": {"face": "(0 1 0)", "termination": "Bi, with Ni at 0.63 Å beneath it as cut"}, "method": {"name": "r²SCAN on a slab", "program": "dft", "known_error": "In our r²SCAN tests, work functions were 0.2 eV too low on average and up to 0.7 (37 faces of 16 crystals), and five elements' mean surface energies within 21% of measurement; compounds' are untested."}, "notes": ["The slab has no spin, so any moment that Ni would take up at the face is left out.", "The surface stress is rough: in our test on one face of a metal, it went from 0.8 to 1.9 N/m with the mesh and the thickness.", "The cut breaks 13.4 Ni–Bi (2.85 Å) bonds per nm², for the two new faces together.", "The slab is bare and stoichiometric. A learned potential (PET-OMat) chose its cut and starting positions, from which r²SCAN relaxed it. A reconstruction may have been missed, and no other thickness was tried.", "The values leave out spin–orbit coupling."], "caution": "Some of these results are doubtful; see the notes after them.", "structure": {"cell": {"a": 3.721, "b": 10, "c": 4.016}, "sites": [["Ni", "4c", 0, 0.0758, 0.25], ["Bi", "4c", 0, 0.3611, 0.25]], "relaxed_in": "r²SCAN", "starting_structure": "a calculated one from the Materials Cloud three-dimensional crystals database, as copied in the data set Massive Atomic Diversity", "slab": {"atoms": 12, "thickness_A": 15.0, "surface_cell": {"a": 3.72, "b": 4.02, "gamma": 90.0}}}, "values": {"surface_energy_J_per_m2": 0.4, "work_function_eV": 4.11, "tensile_surface_stress_averaged_over_directions_N_per_m": 2.1, "outer_atoms_move_out_from_slab_middle_A": {"Bi": 0.05}}, "ground_state": {"method": "r²SCAN", "program": "dft", "energy_above_hull_meV_per_atom": 139, "magnetic_order": "none"}, "notes_on_the_results": {"notes": ["The atoms of so soft a crystal can stay where the learned potential left them, with forces under the limit, so the outer atoms' moves are unsure.", "The remaining notes are on the crystal's structure and ground state.", "Another structure of this formula, one from the Materials Project in space group P6_3/mmc, lies 115 meV per atom below the crystal."]}, "run_times": {"this_property": ["The learned potential PET-OMat, first guess at the structure, which DFT may not use (4 atoms): 8 s on 4 vCPUs (Intel Xeon).", "The learned potential PET-OMat, screening and relaxations of candidate slabs, 3 runs (at most 112 atoms): from 26 s (1 face) to 2.1 min (13 faces) on 16 vCPUs, summing to 3.0 min.", "r²SCAN relaxation in a fixed cell, 4 runs (cell with vacuum): from 14 s (12 atoms, 90 k-points, 4 steps) to 99 s (32 atoms, 35 k-points, 5 steps) on 16 vCPUs (Intel Xeon), summing to 3.0 min.", "r²SCAN single point, 5 runs: from 11 s (12 atoms, 210 k-points, cell with vacuum) to 3.8 min (32 atoms, 88 k-points, cell with vacuum) on 16 vCPUs (Intel Xeon), summing to 5.3 min.", "r²SCAN single point, 3 runs (4 atoms): from 37 s (2,730 k-points) to 43 s (3,825 k-points) on 4 vCPUs (Intel Xeon), summing to 2.0 min.", "Together these used 3.2 vCPU-hours.", "These runs were for 4 cuts of its faces together."]}}